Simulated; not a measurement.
{"formula": "NaAsF6", "space_group": "R-3", "property": "band gap under pressure", "method": {"name": "r²SCAN, from cells of slightly less and more volume with the shape and atoms relaxed, at 0 K", "program": "dft", "known_error": "In our tests of r²SCAN on nine mostly stiff crystals without moments, the gap's dE/d ln V was on average 1.0 eV from the measured one and its dE/dP 7 meV per GPa, though a soft crystal's error per GPa can be many times that."}, "notes": ["The remaining notes are on the crystal's structure and ground state.", "The gap of a halide in r²SCAN is typically 25 to 35% too narrow, by our tests."], "caution": "Some of these results are doubtful; see the notes after them.", "values": {"gap_slope_with_pressure_meV_per_GPa": 13.0, "gap_slope_with_log_volume_eV": -0.14, "least_direct_gap_slope_with_log_volume_eV": -0.88, "hydrostatic_bulk_modulus_GPa": 10.7}, "structure": {"cell": {"a": 5.154, "c": 14.157}, "sites": [["Na", "3a", 0, 0, 0], ["As", "3b", 0, 0, 0.5], ["F", "18f", 0.0112, 0.2806, 0.571]], "relaxed_in": "r²SCAN", "starting_structure": "a calculated one from the Materials Project"}, "ground_state": {"method": "r²SCAN", "program": "dft", "energy_above_hull_meV_per_atom": 0, "band_gap_eV": 6.68, "magnetic_order": "none"}, "notes_on_the_results": {"notes": ["With 2% less and more volume (steps of 0.02 in ln V), and the shape and atoms relaxed, the pressure changes by +0.23 and −0.20 GPa, which is a bulk modulus of 10.7 GPa. Each 1% of volume changes a by 0.50% and c by 0.00%.", "The r²SCAN gap changes by +3 meV when squeezed and by −3 meV when stretched, so dE/d ln V is −0.14 eV and dE/dP is 13.0 meV per GPa.", "The least direct gap changes by +16 meV when squeezed and by −19 meV when stretched, so its dE/d ln V is −0.88 eV and its dE/dP is 82.6 meV per GPa.", "A slope of under 1 eV in the volume is within the method's error, so even its sign is unsure."]}, "run_times": {"this_property": ["r²SCAN relaxation in a fixed cell, 7 runs (8 atoms, 7×7×7 k-mesh): from 5 s (1 step) to 8 s (4 steps) on 16 vCPUs (AMD EPYC), summing to 46 s.", "r²SCAN single point with band energies, 3 runs (8 atoms, 98 k-points): from 8 s (bands at 37 k-points) to 10 s (bands at 51 k-points) on 4 vCPUs (AMD EPYC), summing to 27 s.", "Together these used 14 vCPU-minutes."]}}